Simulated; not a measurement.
{"material": "amorphous Al₈₃Lu₁₂Si₅ oxide", "nominal_atomic_percent": {"Al": 32.87, "Lu": 4.75, "O": 60.4, "Si": 1.98}, "how_its_cells_were_made": "The learned potential PET-MAD-S 1.6 cooled 6 melts of about 101 atoms (starting temperature 3100 to 3400 K) at 68 to 76 K/ps, with its pressure corrected to DFT's, to 45% of their starting temperature, and then to 300 K in a few ps. VASP, in r²SCAN+rVV10 without spin, then relaxed each glass's atoms and volume at 0 K. Springs kept the hot anions from pairing. So fast a quench leaves more disorder than a real glass has, and the composition may really crystallise or unmix.", "cell": "Number 6 of 6. One cell's values scatter about the glass's.", "atoms_in_the_cell": {"Al": 33, "Lu": 5, "O": 61, "Si": 2}, "structure": {"method": "A learned potential's quench, last relaxed in r²SCAN+rVV10 by our DFT code.", "cubic_cell_side_angstrom": 10.48, "positions_angstrom": {"Al": [[9.38, 8.7, 8.64], [8.55, 2.62, 4.97], [4.68, 3.08, 8.5], [9.65, 1.38, 1.97], [6.96, 1.24, 2.61], [4.85, 10.14, 4.6], [3.21, 5.0, 0.4], [1.73, 3.19, 2.5], [2.7, 8.72, 4.05], [7.75, 5.36, 1.03], [4.39, 6.63, 2.8], [10.0, 5.33, 9.1], [7.37, 5.45, 4.29], [5.54, 2.89, 0.67], [1.41, 6.18, 2.54], [5.83, 4.1, 6.26], [4.78, 2.42, 3.78], [2.23, 6.98, 6.32], [0.96, 9.23, 7.0], [2.12, 0.63, 2.71], [7.51, 6.22, 7.69], [7.11, 7.87, 9.8], [2.94, 1.26, 6.79], [8.55, 3.02, 0.01], [8.61, 8.18, 5.46], [9.88, 5.23, 6.01], [2.79, 7.95, 9.3], [5.31, 7.26, 5.65], [4.83, 6.16, 8.35], [7.12, 0.08, 10.42], [0.55, 7.35, 0.41], [1.68, 10.35, 9.89], [1.05, 2.91, 10.17]], "Lu": [[6.96, 8.12, 2.7], [5.08, 9.98, 8.04], [2.62, 4.33, 5.23], [0.27, 2.21, 7.38], [4.43, 9.89, 0.98]], "O": [[9.94, 3.53, 5.58], [2.69, 7.15, 3.21], [0.68, 4.04, 8.86], [2.17, 2.81, 6.53], [1.77, 8.45, 5.52], [1.89, 7.76, 7.84], [1.34, 1.51, 9.22], [8.73, 2.49, 8.78], [1.4, 0.43, 6.65], [1.55, 5.94, 0.8], [1.24, 9.59, 3.33], [4.04, 1.55, 8.14], [9.11, 4.83, 0.01], [2.19, 3.51, 0.85], [7.45, 7.08, 0.87], [2.43, 0.42, 0.99], [8.75, 6.35, 5.19], [4.41, 8.45, 4.67], [5.86, 9.13, 9.94], [4.06, 5.2, 1.92], [6.86, 8.4, 5.27], [5.87, 1.0, 4.15], [8.0, 1.45, 0.93], [1.06, 5.69, 6.09], [3.07, 2.32, 3.33], [3.66, 6.2, 5.69], [8.03, 5.3, 2.72], [10.13, 2.58, 0.72], [3.35, 9.65, 9.26], [9.08, 8.77, 3.84], [5.53, 1.2, 0.11], [8.42, 1.57, 6.41], [9.85, 10.12, 1.72], [4.15, 0.19, 6.09], [10.1, 7.09, 9.45], [5.84, 6.37, 3.91], [4.65, 3.51, 5.1], [7.25, 3.83, 5.06], [4.96, 8.02, 1.92], [9.74, 8.71, 6.72], [6.37, 2.94, 7.59], [3.58, 6.37, 9.61], [8.36, 9.28, 10.02], [7.0, 0.54, 8.48], [6.99, 3.84, 0.4], [6.63, 10.1, 1.93], [0.73, 1.76, 2.83], [4.86, 7.74, 7.45], [3.58, 10.21, 3.29], [6.41, 5.83, 6.35], [1.75, 8.53, 0.14], [8.51, 1.75, 3.41], [0.11, 7.5, 2.16], [1.38, 4.66, 3.38], [0.38, 9.69, 8.73], [5.78, 2.63, 2.37], [4.4, 3.74, 10.1], [4.54, 4.57, 7.57], [6.43, 6.15, 9.1], [7.86, 7.86, 8.1], [9.03, 5.32, 7.61]], "Si": [[10.28, 9.03, 2.8], [7.61, 1.85, 7.79]]}}, "density": {"method": "The volume that VASP's r²SCAN+rVV10 gave after the learned potential's quench.", "known_error": "It was 4% from the measured density (root mean square) in 45 oxide glasses and dense films.", "g_per_cm3": 4.04}, "thermal_conductivity": {"method": "Calculated by the harmonic theory of Allen and Feldman, in r²SCAN+rVV10 without spin, by our plane-wave PAW DFT code. That relaxed the cell's atoms again at its volume, to 0.003 eV/Å, and found its force constants by perturbation theory, at 500 eV and Γ. They were interpolated to 4×4×4 wavevectors, with the long-ranged forces of the Born charges. A mode's diffusivity sums its couplings to the others by the heat flux, and we gave that sum's delta function a Gaussian's standard deviation of 1.4 meV, which is four spacings of the lower half of the modes. The modes have Bose–Einstein statistics, and the structure is frozen at every temperature. Anharmonicity, the long free paths of sound waves, any electrons' heat and a film's interfaces are left out.", "known_error": "It usually reads low, and it failed its check on films. For about 55 bulk oxide glasses at room temperature, it gave a median 0.8 of the measured value, and 0.65 to 1.1 for eight in ten. About a quarter of those were measured as diffusivities, which we multiplied by our own heat capacities. For 19 oxide and nitride films the median was 0.8 too, but that range was 0.5 to 1.6, and it predicted the changes between one laboratory's films no better than assuming none. In–Zn and In–Ga–Zn oxides read 0.45 to 0.75, and no oxide of Hf or Zr could be checked. Other temperatures are nearly unchecked, and the cold values can be much lower still, as Si₃N₄'s was at 100 K.", "at_300_k_w_per_m_k": 1.17, "along_x_y_and_z_at_300_k_w_per_m_k": [1.15, 1.18, 1.17], "by_temperature_w_per_m_k": {"100 K": 0.441, "150 K": 0.7, "200 K": 0.902, "250 K": 1.05, "300 K": 1.17, "400 K": 1.31, "500 K": 1.4, "600 K": 1.45}}, "dielectric_response": {"method": "Perturbation theory in r²SCAN+rVV10 by our DFT code, on a shifted 2×2×2 mesh, with the ions' part from the harmonic modes at Γ. One soft mode can dominate that part in a cell.", "known_error": "These weren't themselves checked against measurements. In 356 oxide cells both constants were a median 2% above those of a method in VASP, whose static constant erred by about 25% against measured oxides. That one was 1.6 to 1.8 times too high for five of nine films with much La or Zr, and only 0.4 to 0.6 of the four highest measured constants, those of Nb₂O₅, SrTa₂O₆, LaLuO₃ and a bismuth borate.", "electronic_dielectric_constant": 2.91, "static_dielectric_constant": 8.74, "mean_born_charges_e": {"Al": 2.74, "Lu": 3.51, "O": -1.87, "Si": 3.17}}, "run_times": ["r²SCAN+rVV10 relaxation, perturbation theory with a field and Allen–Feldman sums in our DFT code (101 atoms): 353 s on 16 vCPUs (AMD EPYC)."]}